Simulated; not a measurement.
{"series": "The ions of MoClₙ(PMe3), in the gas", "what_changes": "the number of Cl ligands, n", "about": "These values are gathered from the members' own records, and the series may have further members that aren't given here. A pair of members is compared in the methods that have both. The methods disagree on it if two put it in opposite orders, each by more than any stated margin, and it's otherwise too close to tell if one is within that margin. Signs are counted likewise. A percentage is null where the mean size is within the margin. Agreement between methods doesn't show that they're right.", "quantities": [{"quantity": "the vertical ionisation energy, in eV", "methods_and_checks": ["Single points in PySCF, in a triple-zeta basis with diffuse functions (quadruple zeta for CCSD(T)), on ωB97X-D3(BJ) structures, with a shared spin–orbit shift and, unless the value is vertical, zero-point energy. A member may never have been made. The check that follows covers only the members that are marked as within it. On 24 measured vertical ionisation energies of transition metals' compounds (d⁰ and d¹⁰ halides and oxides, metallocenes and two carbonyls), ωB97M-V is off by a mean of 0.22 eV (2.3%), which passes the limit of 5% that was set beforehand, as do its trends."], "members": [{"member": "Mo(PMe3)", "note": "The quintet of Mo(PMe3) lies too close to its septet to be sure of its spin.", "ωB97M-V": 4.93, "PBE0-D3(BJ)": 5.01, "r²SCAN-D4": 5.12, "B2GP-PLYP-D3(BJ)": 4.91, "CCSD(T)": 5.06}, {"member": "MoCl(PMe3)", "ωB97M-V": 7.09, "PBE0-D3(BJ)": 7.21, "r²SCAN-D4": 7.38, "B2GP-PLYP-D3(BJ)": 7.18, "CCSD(T)": 7.31}, {"member": "MoCl2(PMe3)", "ωB97M-V": 7.39, "PBE0-D3(BJ)": 7.29, "r²SCAN-D4": 7.13, "B2GP-PLYP-D3(BJ)": 7.26, "CCSD(T)": 7.35}, {"member": "MoCl3(PMe3)", "note": "The doublet of MoCl3(PMe3) lies too close to its quartet to be sure of its spin.", "ωB97M-V": 7.21, "PBE0-D3(BJ)": 7.05, "r²SCAN-D4": 6.85, "B2GP-PLYP-D3(BJ)": 6.95}, {"member": "MoCl4(PMe3)", "ωB97M-V": 8.35, "PBE0-D3(BJ)": 8.11, "r²SCAN-D4": 7.83, "B2GP-PLYP-D3(BJ)": 7.9}], "agreement": {"margin": 0.05, "all methods": {"on_each_member's_sign": {"agree": 5, "disagree": 0}, "on_each_pair's_order": {"agree": 8, "disagree": 2}}, "PBE0-D3(BJ) against ωB97M-V": {"on_each_member's_sign": {"agree": 5, "disagree": 0}, "on_each_pair's_order": {"agree": 9, "disagree": 1}, "mean_difference": -0.06, "mean_absolute_difference_as_percent_of_the_mean_size": 2.0, "mean_absolute_difference_in_changes_between_members_as_percent_of_their_mean_size": 13.4}, "r²SCAN-D4 against ωB97M-V": {"on_each_member's_sign": {"agree": 5, "disagree": 0}, "on_each_pair's_order": {"agree": 8, "disagree": 2}, "mean_difference": -0.132, "mean_absolute_difference_as_percent_of_the_mean_size": 4.6, "mean_absolute_difference_in_changes_between_members_as_percent_of_their_mean_size": 30.4}, "B2GP-PLYP-D3(BJ) against ωB97M-V": {"on_each_member's_sign": {"agree": 5, "disagree": 0}, "on_each_pair's_order": {"agree": 9, "disagree": 1}, "mean_difference": -0.154, "mean_absolute_difference_as_percent_of_the_mean_size": 2.7, "mean_absolute_difference_in_changes_between_members_as_percent_of_their_mean_size": 18.5}, "CCSD(T) against ωB97M-V": {"on_each_member's_sign": {"agree": 3, "disagree": 0}, "on_each_pair's_order": {"agree": 2, "disagree": 0, "too_close_to_tell": 1}, "mean_difference": 0.103, "mean_absolute_difference_as_percent_of_the_mean_size": 2.0, "mean_absolute_difference_in_changes_between_members_as_percent_of_their_mean_size": 10.6}}}, {"quantity": "the adiabatic ionisation energy, in eV", "methods_and_checks": ["Single points in PySCF, in a triple-zeta basis with diffuse functions (quadruple zeta for CCSD(T)), on ωB97X-D3(BJ) structures, with a shared spin–orbit shift and, unless the value is vertical, zero-point energy. A member may never have been made. Each ion has the lowest form that any start reached. Other isomers weren't searched for, and may lie lower. The check that follows covers only the members that are marked as within it. On 23 measured adiabatic ionisation energies of transition metals' compounds (small oxides, carbonyls, Cp compounds and three monofluorides), ωB97M-V is off by a mean of 0.22 eV (2.9%), which passes the limit of 5% that was set beforehand, as do its trends."], "members": [{"member": "Mo(PMe3)", "note": "The quintet of Mo(PMe3) lies too close to its septet to be sure of its spin.", "ωB97M-V": 4.87, "PBE0-D3(BJ)": 4.9, "r²SCAN-D4": 4.99, "B2GP-PLYP-D3(BJ)": 4.81, "CCSD(T)": 4.97}, {"member": "MoCl(PMe3)", "ωB97M-V": 6.41, "PBE0-D3(BJ)": 6.41, "r²SCAN-D4": 6.43, "B2GP-PLYP-D3(BJ)": 6.4, "CCSD(T)": 6.57}, {"member": "MoCl2(PMe3)", "ωB97M-V": 6.9, "PBE0-D3(BJ)": 6.78, "r²SCAN-D4": 6.66, "B2GP-PLYP-D3(BJ)": 6.76, "CCSD(T)": 6.93}, {"member": "MoCl3(PMe3)", "note": "The doublet of MoCl3(PMe3) lies too close to its quartet to be sure of its spin.", "ωB97M-V": 6.66, "PBE0-D3(BJ)": 6.49, "r²SCAN-D4": 6.36, "B2GP-PLYP-D3(BJ)": 6.41}, {"member": "MoCl4(PMe3)", "ωB97M-V": 8.17, "PBE0-D3(BJ)": 7.94, "r²SCAN-D4": 7.77, "B2GP-PLYP-D3(BJ)": 7.79}], "agreement": {"margin": 0.05, "all methods": {"on_each_member's_sign": {"agree": 5, "disagree": 0}, "on_each_pair's_order": {"agree": 9, "disagree": 1}}, "PBE0-D3(BJ) against ωB97M-V": {"on_each_member's_sign": {"agree": 5, "disagree": 0}, "on_each_pair's_order": {"agree": 10, "disagree": 0}, "mean_difference": -0.098, "mean_absolute_difference_as_percent_of_the_mean_size": 1.7, "mean_absolute_difference_in_changes_between_members_as_percent_of_their_mean_size": 9.7}, "r²SCAN-D4 against ωB97M-V": {"on_each_member's_sign": {"agree": 5, "disagree": 0}, "on_each_pair's_order": {"agree": 9, "disagree": 1}, "mean_difference": -0.16, "mean_absolute_difference_as_percent_of_the_mean_size": 3.3, "mean_absolute_difference_in_changes_between_members_as_percent_of_their_mean_size": 19.2}, "B2GP-PLYP-D3(BJ) against ωB97M-V": {"on_each_member's_sign": {"agree": 5, "disagree": 0}, "on_each_pair's_order": {"agree": 9, "disagree": 0, "too_close_to_tell": 1}, "mean_difference": -0.168, "mean_absolute_difference_as_percent_of_the_mean_size": 2.5, "mean_absolute_difference_in_changes_between_members_as_percent_of_their_mean_size": 13.1}, "CCSD(T) against ωB97M-V": {"on_each_member's_sign": {"agree": 3, "disagree": 0}, "on_each_pair's_order": {"agree": 3, "disagree": 0}, "mean_difference": 0.0967, "mean_absolute_difference_as_percent_of_the_mean_size": 1.6, "mean_absolute_difference_in_changes_between_members_as_percent_of_their_mean_size": 6.4}}}, {"quantity": "the adiabatic electron affinity, in eV", "methods_and_checks": ["Single points in PySCF, in a triple-zeta basis with diffuse functions (quadruple zeta for CCSD(T)), on ωB97X-D3(BJ) structures, with a shared spin–orbit shift and, unless the value is vertical, zero-point energy. A member may never have been made. Each ion has the lowest form that any start reached. Other isomers weren't searched for, and may lie lower. The check that follows covers only the members that are marked as within it. On 36 measured adiabatic electron affinities of transition metals' compounds (mostly oxides and carbonyls, with only two halides), ωB97M-V is off by a mean of 0.20 eV (9.8%), which passes the limit of 12% that was set beforehand, as do its trends."], "members": [{"member": "Mo(PMe3)", "note": "Mo(PMe3)⁻ has 1 stretched or broken Mo–P bond (5.03 Å). Without the long bond, its pieces are Mo (Hirshfeld charge -0.84) and C3H9P (Hirshfeld charge -0.16). So this value isn't comparable with an intact ion's. The quintet of Mo(PMe3) lies too close to its septet to be sure of its spin.", "ωB97M-V": 0.44, "PBE0-D3(BJ)": 0.1, "r²SCAN-D4": 0.08, "B2GP-PLYP-D3(BJ)": 0.24, "CCSD(T)": 0.47}, {"member": "MoCl(PMe3)", "note": "In the reference determinant of B2GP-PLYP-D3(BJ), MoCl(PMe3)⁻ is a mixture of spins (⟨S²⟩ is 6.79, against 6.00 for a pure quintet), which makes B2GP-PLYP-D3(BJ) less sure. In B2GP-PLYP-D3(BJ), MoCl(PMe3)⁻ slid away from the electronic state that it started in.", "ωB97M-V": 0.48, "PBE0-D3(BJ)": 0.25, "r²SCAN-D4": 0.26, "B2GP-PLYP-D3(BJ)": 0.16, "CCSD(T)": 0.48}, {"member": "MoCl2(PMe3)", "note": "The methods disagree on the spin of MoCl2(PMe3)⁻: the quartet is lower in B2GP-PLYP-D3(BJ), by up to 0.13 eV. The relaxed MoCl2(PMe3)⁻ is taken as the sextet in every method.", "ωB97M-V": 0.87, "PBE0-D3(BJ)": 0.83, "r²SCAN-D4": 0.9, "B2GP-PLYP-D3(BJ)": 0.81, "CCSD(T)": 0.94}, {"member": "MoCl3(PMe3)", "note": "The doublet of MoCl3(PMe3) lies too close to its quartet to be sure of its spin.", "ωB97M-V": 2.25, "PBE0-D3(BJ)": 2.11, "r²SCAN-D4": 2.03, "B2GP-PLYP-D3(BJ)": 2.09}, {"member": "MoCl4(PMe3)", "ωB97M-V": 2.83, "PBE0-D3(BJ)": 2.59, "r²SCAN-D4": 2.49, "B2GP-PLYP-D3(BJ)": 2.56}], "agreement": {"margin": 0.05, "all methods": {"on_each_member's_sign": {"agree": 5, "disagree": 0}, "on_each_pair's_order": {"agree": 9, "disagree": 1}}, "PBE0-D3(BJ) against ωB97M-V": {"on_each_member's_sign": {"agree": 5, "disagree": 0}, "on_each_pair's_order": {"agree": 9, "disagree": 0, "too_close_to_tell": 1}, "mean_difference": -0.198, "mean_absolute_difference_as_percent_of_the_mean_size": 14.4, "mean_absolute_difference_in_changes_between_members_as_percent_of_their_mean_size": 10.7}, "r²SCAN-D4 against ωB97M-V": {"on_each_member's_sign": {"agree": 5, "disagree": 0}, "on_each_pair's_order": {"agree": 9, "disagree": 0, "too_close_to_tell": 1}, "mean_difference": -0.222, "mean_absolute_difference_as_percent_of_the_mean_size": 17.0, "mean_absolute_difference_in_changes_between_members_as_percent_of_their_mean_size": 13.7}, "B2GP-PLYP-D3(BJ) against ωB97M-V": {"on_each_member's_sign": {"agree": 5, "disagree": 0}, "on_each_pair's_order": {"agree": 9, "disagree": 0, "too_close_to_tell": 1}, "mean_difference": -0.202, "mean_absolute_difference_as_percent_of_the_mean_size": 14.7, "mean_absolute_difference_in_changes_between_members_as_percent_of_their_mean_size": 9.6}, "CCSD(T) against ωB97M-V": {"on_each_member's_sign": {"agree": 3, "disagree": 0}, "on_each_pair's_order": {"agree": 2, "disagree": 0, "too_close_to_tell": 1}, "mean_difference": 0.0333, "mean_absolute_difference_as_percent_of_the_mean_size": 5.6, "mean_absolute_difference_in_changes_between_members_as_percent_of_their_mean_size": 16.3}}}, {"quantity": "the peak of the total cross section for ionisation by electrons, in Å²", "methods_and_checks": ["The binary-encounter-Bethe (BEB) model, on PySCF's Hartree–Fock orbitals with its threshold moved to DFT's ionisation energy, or on G₀W₀'s levels from ωB97X-D3(BJ). Both have core potentials beyond Ne. On 1 measured peak cross section of a transition metal's compound, BEB on Hartree–Fock's levels is off by 0.30 Å² (2.0%), but that is too few to judge."], "members": [{"member": "Mo(PMe3)", "note": "The quintet of Mo(PMe3) lies too close to its septet to be sure of its spin.", "BEB on Hartree–Fock's levels": 19.0, "BEB on G₀W₀'s levels": 22.0}, {"member": "MoCl(PMe3)", "BEB on Hartree–Fock's levels": 21.0, "BEB on G₀W₀'s levels": 24.4}, {"member": "MoCl2(PMe3)", "BEB on Hartree–Fock's levels": 23.3, "BEB on G₀W₀'s levels": 27.2}, {"member": "MoCl3(PMe3)", "note": "The doublet of MoCl3(PMe3) lies too close to its quartet to be sure of its spin.", "BEB on Hartree–Fock's levels": 25.4, "BEB on G₀W₀'s levels": 29.9}, {"member": "MoCl4(PMe3)", "BEB on Hartree–Fock's levels": 27.9, "BEB on G₀W₀'s levels": 32.6}], "agreement": {"BEB on G₀W₀'s levels against BEB on Hartree–Fock's levels": {"on_each_member's_sign": {"agree": 5, "disagree": 0}, "on_each_pair's_order": {"agree": 10, "disagree": 0}, "mean_difference": 3.9, "mean_absolute_difference_as_percent_of_the_mean_size": 16.7, "mean_absolute_difference_in_changes_between_members_as_percent_of_their_mean_size": 20.3}}}, {"quantity": "the mean static electronic polarisability, in Å³", "methods_and_checks": ["ωB97M-V without its VV10 term, in PySCF, with all electrons in x2c-TZVPPall and diffuse functions. The polarisability is the electronic part alone, from the dipole in small static fields. The check that follows covers only the members that are marked as within it. On 16 measured polarisabilities (of hydrides, halides, three metallocenes and OsO4), ωB97M-V is off by a mean of 0.31 Å³ (3.6%), which passes the limit of 6% that was set beforehand, as do its trends."], "members": [{"member": "Mo(PMe3)", "note": "The quintet of Mo(PMe3) lies too close to its septet to be sure of its spin.", "ωB97M-V": 25.1}, {"member": "MoCl(PMe3)", "ωB97M-V": 19.4}, {"member": "MoCl2(PMe3)", "ωB97M-V": 19.8}, {"member": "MoCl3(PMe3)", "note": "The doublet of MoCl3(PMe3) lies too close to its quartet to be sure of its spin.", "ωB97M-V": 21.8}, {"member": "MoCl4(PMe3)", "ωB97M-V": 24.6}]}]}